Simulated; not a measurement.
{"material": "amorphous Ge₃₀Te₅₇Se₁₃", "family": "selector and phase-change alloys", "design": {"base": "Te", "second": "Se", "second_percent": 13, "third": "Ge", "third_percent": 30, "fourth": null, "fourth_percent": 0}, "nominal_atomic_percent": {"Ge": 30.0, "Se": 13.0, "Te": 57.0}, "method": "One cell of this glass, which learned potentials quenched from the melt and DFT then relaxed. One cell's values scatter about the glass's. The melts were cooled under a load, which was chosen to bring six trial glasses near their measured densities. So fast a quench leaves more disorder than a real glass has, and the composition may really crystallise or unmix. VASP then calculated the cells in r²SCAN+rVV10 at one k-point, without spin. A learned potential proposes how the ions follow a strain or a field, and directions in which it slides are pinned. That can leave one cell's modulus a fifth too high. The moduli are Voigt's averages, an upper bound. Neighbours are counted within 0.4 Å of the sum of their covalent radii but not across four-membered rings, and their means are over the atoms. The mean bond length averages each kind of bond's median. The formation energy is from the elements' crystals and molecules, with no correction. The electrons' responses are plain r²SCAN's. The spectrum is of independent electrons on a finer mesh, with the empty bands raised by HSE06's shift. Tauc's line is fitted where α is 100,000 to 400,000 per cm. The index is at 1550 nm, from that spectrum alone. The index leaves out the defects' absorption, below the Tauc gap or under 0.25 eV in r²SCAN. A nearly gapless cell's index can be a fifth from the others'.", "check_against_measurements": {"summary": "Against measurements on chalcogenide films and glasses, this method's mean error, and its root-mean-square error in a change, were: density 3% low and 4% (32 cases, and 1 with no value); Young's modulus 14% low and 20% (32 cases); index 7% high and 11% (18 cases); dielectric constant κ 4% high and 24% (8 cases, and 2 with no value); Tauc gap 22% low and 29% (27 cases). Over amorphous materials of all sorts, they were 1% high and 2% for 50 bond lengths, and 1% high and 13% for 53 coordination numbers. Between like materials the Tauc gap did no better than predicting no change. There were too few cases to judge dielectric constant κ. No formation energy or thermal conductivity was compared.", "properties": {"density": {"bar": "met", "least_change_taken_as_resolved": "10%"}, "Young's modulus": {"bar": "missed, with an error in a change of 20%, against a bar of 13% and 44% for predicting no change", "least_change_taken_as_resolved": "22%"}, "refractive index": {"bar": "missed, with an error in a change of 11%, against a bar of 3.5% and 22% for predicting no change", "least_change_taken_as_resolved": "13%"}, "mean bond length": {"bar": "missed, with an error in a change of 2.7% among films, against a bar of 2% and 22% for predicting no change", "least_change_taken_as_resolved": "4%"}, "mean coordination number": {"bar": "missed, with an error in a change of 13% (15% among films), against a bar of 10% and 69% for predicting no change", "least_change_taken_as_resolved": "17%"}}, "failed": {"Tauc gap, between like materials": "an error in a change of 29%, against a bar of 9% and 24% for predicting no change"}}, "atoms_in_the_cell": {"Ge": 30, "Se": 13, "Te": 57}, "density_g_per_cm3": 5.229, "youngs_modulus_gpa": 21.993, "mean_coordination": 2.62, "mean_bond_length_angstrom": 2.629, "formation_energy_ev_per_atom": 0.019, "static_dielectric_constant": 23.994, "refractive_index": 4.381, "tauc_gap_ev": 0.333, "bulk_modulus_gpa": 14.996, "shear_modulus_gpa": 8.758, "electronic_dielectric_constant": 15.543, "hse06_gap_between_levels_at_gamma_ev": 0.604, "failures": [], "structure_from_the_learned_potential": {"cubic_cell_side_angstrom": 14.801, "positions_angstrom": {"Ge": [[0.455, 1.547, 5.045], [0.5, 8.312, 0.598], [11.391, 13.138, 8.975], [3.947, 7.565, 3.104], [5.34, 0.872, 11.821], [7.012, 3.814, 5.886], [10.523, 1.51, 11.157], [4.557, 7.306, 14.598], [3.132, 9.182, 4.689], [6.627, 1.499, 2.917], [14.548, 13.567, 13.052], [13.731, 13.085, 3.728], [3.651, 3.461, 4.339], [3.448, 12.612, 9.471], [7.947, 12.862, 3.039], [9.898, 0.549, 0.913], [10.135, 7.824, 7.272], [1.606, 13.673, 6.269], [10.704, 7.01, 4.125], [10.141, 3.263, 3.719], [5.156, 10.829, 1.53], [9.266, 4.48, 8.907], [1.635, 9.658, 8.139], [2.638, 6.153, 6.84], [3.67, 3.972, 13.117], [7.114, 13.274, 9.392], [6.517, 13.658, 14.05], [11.973, 9.939, 1.834], [8.91, 11.498, 6.69], [0.203, 5.463, 13.0]], "Se": [[11.197, 12.244, 6.78], [6.689, 0.724, 9.744], [14.713, 12.1, 5.7], [2.225, 0.119, 4.326], [11.833, 4.947, 4.276], [7.472, 13.356, 7.054], [13.666, 7.161, 14.046], [14.136, 9.208, 2.489], [1.981, 10.991, 10.286], [8.932, 3.262, 10.983], [5.548, 11.674, 10.168], [5.052, 3.305, 11.32], [3.65, 12.817, 7.089]], "Te": [[10.322, 7.922, 1.674], [9.278, 0.294, 3.671], [2.833, 0.104, 10.719], [8.473, 6.871, 5.512], [10.837, 3.154, 1.014], [13.885, 0.287, 11.096], [5.185, 1.84, 5.745], [12.341, 2.206, 12.925], [5.604, 4.272, 8.133], [8.859, 4.905, 14.634], [13.014, 9.767, 8.552], [0.405, 12.774, 1.628], [9.215, 2.815, 6.87], [8.61, 9.657, 8.505], [13.781, 0.026, 0.36], [6.189, 8.056, 1.977], [11.492, 11.548, 14.61], [1.086, 3.999, 4.635], [2.084, 6.476, 1.639], [2.624, 6.265, 12.341], [5.2, 4.422, 0.445], [13.483, 11.12, 12.791], [8.047, 11.816, 0.67], [9.357, 12.207, 10.593], [4.424, 9.993, 13.809], [4.674, 5.823, 4.926], [2.258, 2.67, 8.538], [12.971, 0.797, 4.083], [11.427, 11.859, 3.552], [0.728, 5.135, 8.836], [10.316, 5.828, 12.419], [2.781, 11.092, 3.073], [10.474, 8.502, 12.997], [11.272, 6.164, 8.97], [3.907, 2.419, 1.951], [7.294, 6.151, 9.151], [4.297, 13.596, 0.876], [9.638, 14.236, 12.495], [12.094, 8.58, 5.734], [6.602, 6.649, 12.814], [2.396, 13.186, 13.006], [0.348, 0.862, 7.668], [0.086, 8.105, 9.728], [5.197, 9.36, 6.329], [1.579, 10.128, 13.783], [7.711, 4.343, 3.208], [8.217, 10.567, 4.366], [13.853, 12.464, 9.564], [1.064, 7.907, 5.533], [0.217, 3.719, 0.124], [7.375, 1.24, 0.194], [3.927, 8.064, 8.407], [13.838, 4.331, 10.927], [7.749, 9.137, 12.566], [5.502, 13.708, 3.437], [11.234, 0.914, 8.737], [1.921, 2.086, 13.542]]}}, "structure_relaxed_by_dft": {"cubic_cell_side_angstrom": 14.929, "positions_angstrom": {"Ge": [[0.449, 1.571, 5.073], [0.528, 8.333, 0.636], [11.558, 13.29, 9.014], [3.995, 7.566, 3.024], [5.324, 0.851, 12.009], [7.115, 3.786, 5.925], [10.627, 1.712, 11.27], [4.645, 7.321, 14.626], [3.22, 9.245, 4.59], [6.698, 1.53, 3.0], [14.523, 13.63, 13.088], [13.888, 13.196, 3.749], [3.685, 3.511, 4.364], [3.526, 12.651, 9.593], [7.974, 12.993, 3.052], [9.999, 0.513, 1.017], [10.253, 7.924, 7.425], [1.644, 13.838, 6.346], [10.909, 7.075, 4.3], [10.315, 3.234, 3.862], [5.167, 10.905, 1.427], [9.279, 4.565, 9.057], [1.689, 9.778, 8.185], [2.737, 6.18, 6.854], [3.515, 3.898, 13.242], [7.202, 13.44, 9.503], [6.676, 13.854, 14.136], [12.153, 9.945, 1.899], [8.998, 11.663, 6.768], [0.098, 5.515, 13.085]], "Se": [[11.297, 12.402, 6.821], [6.641, 0.733, 9.895], [0.058, 12.19, 5.676], [2.239, 0.141, 4.386], [11.968, 4.963, 4.437], [7.572, 13.539, 7.157], [13.746, 7.196, 14.272], [14.335, 9.261, 2.544], [2.161, 10.94, 10.391], [8.882, 3.319, 11.08], [5.673, 11.79, 10.23], [4.944, 3.266, 11.46], [3.682, 12.993, 7.218]], "Te": [[10.483, 7.936, 1.821], [9.339, 0.241, 3.764], [2.833, 14.891, 10.855], [8.62, 6.953, 5.638], [10.911, 3.172, 1.199], [13.96, 0.208, 11.077], [5.214, 1.857, 5.794], [12.415, 2.489, 13.005], [5.634, 4.345, 8.093], [9.049, 4.91, 14.875], [13.004, 9.726, 8.88], [0.415, 13.05, 1.615], [9.183, 2.759, 7.124], [8.714, 9.853, 8.624], [13.756, 0.029, 0.243], [6.235, 8.103, 1.843], [11.674, 11.554, 14.792], [1.083, 4.012, 4.623], [2.099, 6.456, 1.584], [2.538, 6.226, 12.42], [5.166, 4.345, 0.378], [13.429, 11.238, 12.728], [8.161, 12.04, 0.655], [9.497, 12.446, 10.703], [4.358, 9.958, 13.836], [4.784, 5.86, 4.839], [2.212, 2.801, 8.683], [13.065, 0.758, 4.218], [11.613, 11.909, 3.609], [0.714, 5.281, 8.834], [10.458, 5.919, 12.667], [2.725, 10.991, 2.795], [10.415, 8.591, 13.183], [11.295, 6.268, 9.218], [4.014, 2.402, 1.98], [7.285, 6.243, 9.137], [4.398, 13.712, 0.782], [9.857, 14.506, 12.583], [12.299, 8.608, 5.969], [6.583, 6.749, 12.781], [2.29, 13.25, 13.103], [0.383, 0.926, 7.713], [0.152, 8.188, 9.801], [5.25, 9.545, 6.286], [1.529, 10.145, 13.88], [7.883, 4.292, 3.325], [8.306, 10.736, 4.418], [14.069, 12.701, 9.589], [1.193, 7.96, 5.515], [0.127, 3.834, 0.13], [7.506, 1.298, 0.25], [3.987, 8.184, 8.347], [13.954, 4.278, 11.009], [7.792, 9.155, 12.29], [5.469, 13.795, 3.37], [11.443, 0.986, 8.886], [1.712, 2.041, 13.736]]}}, "run_times": ["melt and quench on a learned NEP in LAMMPS, and an anneal on PET-MAD-S 1.6, 6 runs (100 atoms): 653 to 724 s each on 4 vCPUs (Intel Xeon).", "r²SCAN+rVV10 relaxation in VASP, 6 runs (100 atoms): 648 to 2,248 s each on 16 vCPUs (AMD EPYC, Intel Xeon).", "r²SCAN response to a field in VASP, 4 runs (100 atoms): 1,782 to 4,840 s each on 16 vCPUs (AMD EPYC, Intel Xeon).", "r²SCAN+rVV10 force constants in VASP, 4 runs (100 atoms): 585 to 818 s each on 16 vCPUs (AMD EPYC, Intel Xeon).", "r²SCAN+rVV10 elastic constants in VASP, 6 runs (100 atoms): 846 to 1,459 s each on 16 vCPUs (AMD EPYC, Intel Xeon).", "HSE06 levels in VASP, 4 runs (100 atoms): 175 to 241 s each on 16 vCPUs (AMD EPYC, Intel Xeon).", "r²SCAN optical spectrum in VASP, 4 runs (100 atoms): 531 to 990 s each on 16 vCPUs (AMD EPYC, Intel Xeon)."]}